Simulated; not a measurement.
{"formula": "RbZnNpTe3", "space_group": "Cmcm", "property": "electric field gradients and quadrupole couplings", "method": {"name": "r²SCAN+rVV10", "program": "dft", "known_error": "In our tests on 74 crystals, none a known magnet or with a U, 83 quadrupole couplings lay typically 10% from the measured ones, but small ones can be far off, and in four salts with nearly degenerate d orbitals Fe's Mössbauer splittings were mostly 1.6 to 3 times too large."}, "notes": ["The gradients are for atoms at rest. Vzz is the tensor's principal value of largest size. A coupling is the size of eQVzz/h, for the isotope's tabulated quadrupole moment Q (Stone, IAEA, INDC(NDS)-0833, 2021). A site's number counts its element's sites in the structure's order.", "Spin–orbit coupling is left out, which can move the gradients at and beside Np and Te. In our tests it moved some heavy elements' by next to nothing, and Bi's in Bi₂Se₃ by over half.", "The gradients are those of the magnetic state, whose order, uneven filling of the orbitals or slight distortion can give a site a gradient or an asymmetry that the structure's symmetry forbids. Where it makes a site's atoms differ, the largest is given. An NQR line leaves out the hyperfine field of that order, which would split it.", "The remaining notes are on the crystal's structure and ground state.", "A partly filled 5f shell has several states in r²SCAN, and a calculation can end in one that is up to 0.1 eV per atom above the lowest, with another gap and another ranking of the magnetic orders.", "The ground state's moments on neptunium are the spins alone, without the orbital moments that spin–orbit coupling brings. The real moments on neptunium, and their order, may be quite different, or they may vanish.", "The ground state's two gaps alone don't show whether spin–orbit coupling has inverted the bands.", "With moments on an open 5f shell, the gap in r²SCAN+rVV10 was typically one to two thirds of HSE06's in our tests, both without spin–orbit coupling, which may narrow them.", "With spin–orbit coupling a gap in r²SCAN+rVV10 is usually too narrow, unless the bands are inverted, so it needn't be nearer the real one than the gap without.", "r²SCAN+rVV10 can choose the wrong magnetic order, or give one to a crystal that really has none."], "caution": "The crystal's structure or ground state is in some doubt; see the notes after the results.", "structure": {"cell": {"a": 4.466, "b": 15.872, "c": 11.874}, "sites": [["Rb", "4c", 0, 0.2539, 0.25], ["Zn", "4c", 0, 0.5397, 0.25], ["Np", "4a", 0, 0, 0], ["Te", "4c", 0, 0.9357, 0.25], ["Te", "8f", 0, 0.3687, 0.5649]], "relaxed_in": "r²SCAN+rVV10", "starting_structure": "a calculated one from the Alexandria database"}, "values": {"sites": {"Rb": {"Vzz_1e21_V_per_m2": 0.132, "asymmetry": 0.22, "isotope": "87Rb", "quadrupole_coupling_size_MHz": 0.425, "highest_NQR_line_MHz": 0.214}, "Zn": {"Vzz_1e21_V_per_m2": -3.18, "asymmetry": 0.48, "Vzz_axis": "along c", "isotope": "67Zn", "quadrupole_coupling_size_MHz": 9.39, "highest_NQR_line_MHz": 2.7}, "Np": {"Vzz_1e21_V_per_m2": null}, "Te1": {"Vzz_1e21_V_per_m2": 20.5, "asymmetry": 0.8}, "Te2": {"Vzz_1e21_V_per_m2": 25.9, "asymmetry": 0.11}}}, "ground_state": {"method": "r²SCAN+rVV10", "program": "dft", "energy_above_hull_meV_per_atom": 4, "magnetic_order": "ferromagnetic", "kind_of_order_is_decided_in_this_method": false}, "notes_on_the_results": {"notes": ["In 10²¹ V/m², Vzz comes out as +9.55 (asymmetry 0.28) at Np. That isn't given as a value, since the f shell may be partly filled, and this calculation can't be relied on for which of its orbitals are filled.", "The remaining notes are on the crystal's structure and ground state.", "The magnetic order is undecided, since the lowest states are too close to rank with confidence.", "The gap depends on the order: in r²SCAN+rVV10 and on the same k-points, another state, with opposed spins and no net moment, has a gap that is 0.06 eV wider."]}, "run_times": {"this_property": ["r²SCAN+rVV10 single point with electric field gradients (12 atoms, 120 k-points, spin-polarised): 83 s on 16 vCPUs (Intel Xeon)."]}}